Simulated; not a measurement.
{"material": "amorphous SiO₂/largely crystalline HfO₂ with an oxide layer of P", "family": "dipole layers between amorphous silica and largely crystalline hafnia", "design": {"dopant": "P", "codopant": null, "share": 50}, "added_cations_1e14_per_cm2": {"P": 7.26}, "method": "Learned potentials made this structure. NEP89 quenched the two films, and PET-MAD relaxed them, and then, with every mass set to 25 u, melted the middle of the stack at 5000 K, held it at 3200 K for 4.5 ps, cooled it to 1400 K in 9 ps and then to 100 K, and relaxed it. r²SCAN at 500 eV (PAW, Γ point, dipole correction) then relaxed it for up to 12 steps, towards 0.12 eV/Å. Atoms tagged 0 stayed where the potentials put them, and those tagged 2 moved as one body. The undoped stacks' and crystalline oxides' values were calculated beforehand in the DFT code, with the same PAW files. A threshold shift is the vacuum step of a blank, which is the same stack with a layer of HfO₂, less this stack's. In trials with P alone, no chain of bonds joined the silica to the hafnia in 3 of 16 cells. The shift of such a cell is that of two separate faces with the oxide between them, and not of a bonded gate stack.", "check_against_measurements": "This method missed its check: for six elements, differences between mean shifts were 0.32 V off, where 0.25 was allowed and predicting no change gives 0.44. That supports a large change's direction, and not its size. The other quantities are unchecked. No measured shift was compared for P.", "limits": "There is no silicon channel, gate metal or fixed charge, and the layer was put at the interface by hand. The potentials have no explicit long-range electrostatics. PET-MAD's energies favour large dipoles more than r²SCAN's do, so it probably exaggerates differences between layers. The slab's free faces can set its gap. The melt's height is fixed by an assumed volume for each oxide, which the added thickness mostly repeats.", "note": "This is one small glass. Its step scatters from glass to glass by 0.6 to 1.2 V, depending on the layer, so only the mean of many is a prediction. A state's shares are as the DFT code divides it among the atoms, and another division would give other shares.", "zero_of_the_shifts": "The blank only adds HfO₂ to HfO₂, which should shift nothing, yet its vacuum step lies 0.26 ± 0.05 V from that of the stack with no layer, for an unknown cause. So the zero of these shifts is unsure by about that much, and those from the blank were mostly more negative than the measured ones.", "threshold_shift_of_all_cells_V": {"mean": -0.386, "standard_error": 0.126, "cells": 123, "mean_from_the_stack_with_no_layer": -0.117}, "r2SCAN": {"vacuum_step_hafnia_less_silica_eV": -2.29, "slab_gap_eV": 3.699, "highest_filled_state_shares": {"O": 0.94, "Si": 0.01, "Hf": 0.0, "P": 0.05}, "lowest_empty_state_shares": {"O": 0.39, "Si": 0.0, "Hf": 0.61, "P": 0.0}, "threshold_shift_V": 0.61, "largest_force_left_eV_per_angstrom": 0.098, "dopants": {"P": {"effective_coordination_number": 3.84, "oxygen_bond_angstrom": 1.534, "share_of_its_oxygens_on_Si": 0.15, "share_of_its_oxygens_on_Hf": 0.52}}, "Si_O_Si_bridges": 46, "oxygens_on_one_Si": 4, "O_O_bonds": 0}, "structure_from_the_learned_potentials": {"cell_angstrom": [10.5, 10.5, 31.0], "elements": "O O Si O O Si O Si Si O O O Si O O O O O O O O O O Si O O O O O Si Si O Si Si O O O O Si O O O O Si Si O Si Si Si O O Si Si O Si O O O Si O O O Si O Si O O Si O O O Si O O Hf O O O Hf O Hf O O O O O O Hf O O Hf O O O O O Hf O Hf O Hf O Hf O Hf Hf O Hf Hf Hf O Hf O O Hf O O Hf O Hf O Hf O O O O O O O O Hf Hf O Hf O O O O Hf O Hf O O O P P O P O O O P O O P O O O O O P O O O O O P O O O O P", "tags": "1011100100000111101111000110011001011110001000101000001011010010000110101212212112111221121111211222112222122221212121221122122111121112222112121111111111111111111111111111", "positions_angstrom": [[6.974, 7.777, 11.718], [4.267, 9.809, 9.075], [2.773, 0.953, 12.303], [9.833, 1.546, 12.089], [2.654, 10.208, 13.355], [1.011, 0.326, 7.028], [6.202, 9.382, 7.155], [9.336, 0.014, 12.424], [4.406, 6.244, 7.497], [1.91, 1.123, 5.926], [3.037, 5.492, 7.887], [6.726, 3.792, 5.467], [10.164, 8.204, 6.915], [1.003, 6.313, 10.286], [0.096, 9.718, 13.044], [1.864, 7.762, 12.927], [5.64, 9.982, 11.795], [7.624, 4.59, 7.885], [2.625, 8.381, 10.439], [5.961, 1.344, 9.923], [1.747, 2.073, 12.856], [2.414, 0.444, 10.781], [8.337, 10.475, 8.145], [10.288, 6.881, 9.457], [7.386, 8.302, 9.194], [1.994, 3.96, 9.664], [8.742, 9.743, 11.109], [5.408, 3.419, 7.749], [9.9, 5.67, 8.451], [2.939, 7.401, 11.754], [5.647, 1.052, 11.535], [10.489, 1.35, 7.733], [3.357, 1.663, 6.453], [1.641, 4.963, 10.887], [8.288, 2.269, 6.814], [0.598, 4.111, 11.83], [2.903, 5.755, 11.576], [9.941, 5.21, 15.591], [8.068, 8.3, 10.672], [9.252, 4.658, 5.963], [2.946, 2.609, 7.734], [0.332, 9.541, 6.302], [4.262, 1.601, 12.174], [2.288, 4.052, 8.062], [7.985, 3.82, 6.495], [8.599, 2.178, 9.449], [7.221, 2.34, 10.335], [4.647, 9.438, 7.534], [2.737, 9.83, 9.64], [0.233, 6.815, 6.28], [1.908, 10.267, 8.252], [6.268, 4.406, 8.738], [8.918, 1.454, 8.052], [4.84, 5.424, 6.131], [0.295, 2.744, 12.672], [10.433, 8.205, 8.529], [4.421, 7.721, 12.344], [6.657, 3.861, 10.182], [7.622, 9.087, 7.809], [9.213, 7.182, 10.609], [4.16, 0.255, 6.681], [5.475, 5.844, 8.705], [1.463, 9.134, 13.68], [4.175, 7.852, 7.287], [10.364, 5.351, 6.918], [8.543, 8.26, 6.756], [1.026, 4.237, 7.061], [5.787, 8.539, 12.488], [6.372, 3.007, 17.286], [4.233, 2.712, 5.537], [8.145, 10.466, 13.511], [5.255, 3.833, 6.152], [7.962, 3.763, 15.6], [6.8, 0.753, 25.473], [7.455, 2.434, 21.428], [6.803, 4.252, 25.482], [1.549, 0.751, 25.473], [9.867, 0.529, 18.026], [2.844, 9.493, 25.104], [3.076, 7.717, 21.477], [9.954, 7.718, 20.195], [9.57, 2.501, 23.714], [9.014, 2.656, 20.133], [0.592, 4.641, 17.736], [4.798, 1.188, 18.129], [9.242, 7.753, 25.525], [6.848, 5.999, 23.521], [10.203, 4.274, 19.552], [0.589, 4.271, 21.612], [6.845, 9.502, 23.516], [7.423, 5.98, 21.428], [0.59, 0.838, 21.855], [3.468, 9.545, 19.89], [5.798, 7.653, 21.735], [6.849, 2.509, 23.519], [7.74, 7.545, 17.941], [1.918, 6.045, 21.446], [1.597, 5.997, 23.521], [2.847, 2.496, 25.107], [6.801, 7.754, 25.474], [7.277, 9.474, 21.385], [9.019, 5.859, 20.112], [8.096, 9.499, 25.099], [4.317, 9.495, 23.714], [0.183, 0.75, 23.999], [8.097, 2.499, 25.103], [5.198, 7.328, 18.073], [8.097, 6.0, 25.106], [2.846, 5.994, 25.108], [0.182, 7.75, 24.0], [3.99, 7.747, 25.531], [4.617, 0.701, 20.19], [3.995, 4.245, 25.533], [3.873, 2.944, 20.219], [5.431, 7.747, 24.003], [8.423, 0.646, 21.515], [4.319, 5.997, 23.72], [9.972, 0.806, 19.969], [1.548, 7.746, 25.476], [0.186, 4.25, 24.004], [5.902, 9.519, 19.93], [2.017, 9.533, 21.412], [9.241, 0.747, 25.524], [9.568, 9.501, 23.708], [1.81, 4.222, 15.51], [3.989, 0.742, 25.526], [1.599, 2.506, 23.52], [7.244, 0.646, 17.694], [0.936, 2.41, 19.71], [3.09, 0.833, 21.543], [8.681, 9.565, 17.574], [5.436, 4.249, 24.007], [5.569, 4.26, 21.632], [1.865, 2.481, 21.437], [3.081, 4.26, 22.047], [4.322, 2.499, 23.72], [1.595, 9.498, 23.517], [9.245, 4.248, 25.527], [5.431, 0.747, 24.001], [0.552, 7.682, 21.906], [4.605, 7.874, 20.058], [1.552, 4.249, 25.481], [5.824, 0.803, 21.849], [9.569, 6.0, 23.717], [6.557, 6.656, 18.168], [9.094, 4.4, 14.552], [6.295, 8.791, 14.018], [4.185, 4.262, 20.945], [8.415, 7.775, 21.639], [0.648, 9.471, 20.031], [6.492, 6.009, 19.577], [1.236, 8.114, 16.689], [6.421, 2.057, 19.633], [2.365, 8.472, 17.543], [6.24, 1.648, 18.124], [8.649, 9.368, 19.683], [8.411, 5.169, 13.533], [0.924, 6.245, 19.78], [10.318, 8.286, 17.318], [3.853, 5.574, 20.207], [7.086, 10.048, 14.608], [8.556, 4.087, 18.062], [7.967, 9.43, 15.708], [9.972, 3.199, 14.069], [7.033, 1.912, 11.921], [1.332, 6.577, 16.254], [7.493, 4.086, 17.049], [6.665, 5.434, 17.078], [6.197, 0.659, 14.944], [8.082, 4.229, 21.959], [1.202, 8.853, 15.278], [0.918, 5.051, 16.302]]}, "structure_after_r2SCAN": {"cell_angstrom": [10.5, 10.5, 31.0], "elements": "O O Si O O Si O Si Si O O O Si O O O O O O O O O O Si O O O O O Si Si O Si Si O O O O Si O O O O Si Si O Si Si Si O O Si Si O Si O O O Si O O O Si O Si O O Si O O O Si O O Hf O O O Hf O Hf O O O O O O Hf O O Hf O O O O O Hf O Hf O Hf O Hf O Hf Hf O Hf Hf Hf O Hf O O Hf O O Hf O Hf O Hf O O O O O O O O Hf Hf O Hf O O O O Hf O Hf O O O P P O P O O O P O O P O O O O O P O O O O O P O O O O P", "tags": "1011100100000111101111000110011001011110001000101000001011010010000110101212212112111221121111211222112222122221212121221122122111121112222112121111111111111111111111111111", "positions_angstrom": [[7.056, 7.829, 11.756], [4.267, 9.809, 9.075], [2.837, 0.928, 12.271], [9.948, 1.536, 11.938], [2.716, 10.183, 13.324], [1.011, 0.326, 7.028], [6.202, 9.382, 7.155], [9.431, 0.018, 12.281], [4.406, 6.244, 7.497], [1.91, 1.123, 5.926], [3.037, 5.492, 7.887], [6.726, 3.792, 5.467], [10.164, 8.204, 6.915], [1.047, 6.333, 10.24], [0.142, 9.732, 13.009], [1.903, 7.745, 12.876], [5.681, 9.989, 11.687], [7.624, 4.59, 7.885], [2.649, 8.38, 10.415], [5.963, 1.386, 9.867], [1.83, 2.054, 12.816], [2.432, 0.434, 10.767], [8.337, 10.475, 8.145], [10.288, 6.881, 9.457], [7.386, 8.302, 9.194], [2.052, 3.953, 9.659], [8.878, 9.718, 10.977], [5.408, 3.419, 7.749], [9.9, 5.67, 8.451], [3.0, 7.41, 11.714], [5.679, 1.062, 11.47], [10.489, 1.35, 7.733], [3.357, 1.663, 6.453], [1.708, 4.997, 10.838], [8.288, 2.269, 6.814], [0.687, 4.113, 11.753], [2.976, 5.773, 11.526], [10.294, 5.285, 15.324], [8.112, 8.295, 10.646], [9.252, 4.658, 5.963], [2.946, 2.609, 7.734], [0.332, 9.541, 6.302], [4.314, 1.584, 12.156], [2.288, 4.052, 8.062], [7.985, 3.82, 6.495], [8.599, 2.178, 9.449], [7.223, 2.37, 10.306], [4.647, 9.438, 7.534], [2.741, 9.825, 9.621], [0.233, 6.815, 6.28], [1.908, 10.267, 8.252], [6.268, 4.406, 8.738], [8.918, 1.454, 8.052], [4.84, 5.424, 6.131], [0.408, 2.726, 12.536], [10.433, 8.205, 8.529], [4.47, 7.761, 12.32], [6.667, 3.89, 10.188], [7.622, 9.087, 7.809], [9.216, 7.14, 10.607], [4.16, 0.255, 6.681], [5.475, 5.844, 8.705], [1.51, 9.123, 13.607], [4.175, 7.852, 7.287], [10.364, 5.351, 6.918], [8.543, 8.26, 6.756], [1.026, 4.237, 7.061], [5.833, 8.589, 12.46], [6.788, 2.978, 16.887], [4.233, 2.712, 5.537], [8.154, 10.513, 13.263], [5.255, 3.833, 6.152], [8.195, 3.991, 15.21], [7.515, 0.724, 25.031], [8.095, 2.393, 20.962], [7.518, 4.223, 25.041], [2.264, 0.722, 25.031], [10.53, 0.396, 17.552], [3.56, 9.464, 24.662], [3.737, 7.669, 21.084], [10.617, 7.688, 19.665], [10.285, 2.472, 23.272], [9.597, 2.59, 19.593], [1.05, 4.479, 17.32], [5.405, 1.052, 17.738], [9.957, 7.724, 25.083], [7.563, 5.97, 23.079], [10.734, 4.239, 19.159], [1.225, 4.232, 21.176], [7.56, 9.474, 23.074], [8.074, 5.999, 20.98], [1.253, 0.815, 21.418], [4.096, 9.497, 19.495], [6.478, 7.641, 21.381], [7.564, 2.48, 23.077], [8.151, 7.547, 17.332], [2.555, 6.011, 20.993], [2.312, 5.968, 23.079], [3.562, 2.468, 24.665], [7.516, 7.725, 25.032], [7.955, 9.437, 20.956], [9.593, 5.877, 19.59], [8.812, 9.47, 24.658], [5.032, 9.466, 23.272], [0.898, 0.722, 23.558], [8.812, 2.47, 24.662], [5.599, 7.404, 17.652], [8.812, 5.97, 24.664], [3.561, 5.965, 24.667], [0.897, 7.72, 23.558], [4.705, 7.718, 25.089], [5.252, 0.641, 19.793], [4.71, 4.216, 25.091], [4.474, 2.914, 19.792], [6.146, 7.718, 23.561], [9.096, 0.619, 21.046], [5.034, 5.968, 23.278], [10.64, 0.782, 19.485], [2.264, 7.717, 25.034], [0.901, 4.221, 23.562], [6.533, 9.473, 19.546], [2.656, 9.492, 20.976], [9.957, 0.718, 25.082], [10.284, 9.472, 23.266], [2.116, 4.239, 14.995], [4.705, 0.712, 25.085], [2.314, 2.478, 23.078], [7.933, 0.726, 17.378], [1.552, 2.356, 19.28], [3.742, 0.799, 21.138], [9.203, 9.54, 17.186], [6.151, 4.22, 23.565], [6.208, 4.234, 21.165], [2.517, 2.444, 20.989], [3.731, 4.229, 21.638], [5.037, 2.47, 23.278], [2.31, 9.469, 23.075], [9.96, 4.219, 25.085], [6.146, 0.718, 23.559], [1.231, 7.64, 21.435], [5.25, 7.826, 19.706], [2.268, 4.22, 25.04], [6.508, 0.783, 21.424], [10.285, 5.971, 23.275], [6.961, 6.746, 17.71], [9.397, 4.547, 14.259], [6.318, 8.924, 13.986], [4.808, 4.226, 20.517], [9.106, 7.751, 21.199], [1.263, 9.465, 19.621], [6.999, 6.282, 19.206], [1.62, 8.008, 16.522], [6.967, 2.073, 19.221], [2.819, 8.475, 17.198], [6.8, 1.624, 17.718], [9.211, 9.302, 19.228], [8.878, 5.38, 13.198], [1.552, 6.168, 19.328], [10.788, 8.034, 17.369], [4.468, 5.527, 19.771], [7.272, 10.098, 14.492], [8.924, 4.158, 17.666], [8.31, 9.417, 15.4], [10.108, 3.209, 13.908], [7.045, 1.929, 11.879], [1.793, 6.51, 16.02], [7.822, 4.146, 16.701], [6.895, 5.418, 16.796], [6.505, 0.727, 15.014], [8.742, 4.208, 21.416], [1.222, 8.806, 15.201], [1.294, 5.01, 15.91]]}, "run_times": ["melt and quench of 2 cells with the learned potential PET-MAD, 64 runs (172 atoms): 2,562 to 6,478 s each on 4 vCPUs (AMD EPYC, Intel Xeon).", "r²SCAN relaxation, 127 runs (172 atoms): 106 to 929 s each on 16 vCPUs (AMD EPYC, Intel Xeon).", "HSE06 single point, 4 runs (172 atoms): 365 to 768 s each on 16 vCPUs (AMD EPYC, Intel Xeon)."]}